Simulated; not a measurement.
{"formula": "Tl3CuBr9", "space_group": "Cc", "property": "magnetic ground state among collinear orders", "method": {"name": "r²SCAN+U+rVV10 (U = 3 eV on Cu)", "program": "dft", "known_error": "It can choose the wrong order, or give one to a crystal that really has none, and on three antiferromagnets of divalent Cu in our tests, r²SCAN with a U made the strongest coupling 1.3 to 1.9 times the measured one. Its competing phases and elements may have used any of our builds. Put on one zero, their energies agreed within 0.13 meV per atom in nine of ten, but about one magnetic run in fifty ended in another state."}, "notes": ["The moments are spins alone, and a site's is that within a sphere whose radius is about 0.4 of its atom's shortest bond.", "A label such as Br3 counts that element's sites, in the structure's order.", "The values with spin–orbit coupling rest on a further run, with no atom moved and the spins started along c. All the others leave it out.", "In our tests on five chlorides and bromides, the gap in r²SCAN with a U was up to 1.5 eV too narrow.", "Where Cu is beyond divalent, the gap and the moments can be false: r²SCAN with a U gave both to LaCuO₃, whose films are paramagnetic metals (Wang et al., arXiv:2504.07369, 2025)."], "caution": "Some of these results are doubtful; see the notes after them.", "values": {"magnetic_order": "ferromagnetic", "kind_of_order_is_decided_in_this_method": false, "net_moment_μB_per_formula_unit": 1.0, "magnetisation_T": 0.027, "site_moments_μB": {"Cu": 0.46, "Br3": 0.11, "Br4": 0.09, "Br5": 0.07, "Br6": 0.08}, "with_spin_orbit": {"sizes_of_spin_moments_μB": {"Cu": 0.46}, "net_spin_moment_μB_per_formula_unit": 0.99}, "without_it_on_the_same_k_points": {"sizes_of_spin_moments_μB": {"Cu": 0.46}, "net_spin_moment_μB_per_formula_unit": 1.0}, "list_of_orders": [{"order": "spins opposed in none of the Cu–Cu pairs at 6.79 Å, none at 7.63 Å and all at 9.36 Å", "energy_meV_per_magnetic_atom": -0.1}, {"order": "parallel spins", "energy_meV_per_magnetic_atom": 0}, {"order": "spins opposed in none of the Cu–Cu pairs at 6.79 Å, all at 7.63 Å and half at 9.36 Å", "energy_meV_per_magnetic_atom": 0.2}, {"order": "spins opposed in half of the Cu–Cu pairs at 6.79 Å, none at 7.63 Å and half at 9.36 Å", "energy_meV_per_magnetic_atom": 0.3}, {"order": "spins opposed in all of the Cu–Cu pairs at 6.79 Å, none at 7.63 Å and all at 9.36 Å", "energy_meV_per_magnetic_atom": 0.5}]}, "structure": {"cell": {"a": 18.704, "b": 7.633, "c": 12.729, "beta": 110.89}, "sites": [["Tl", "4a", 0, -0.0365, 0], ["Tl", "4a", 0.1289, 0.4032, 0.0878], ["Tl", "4a", 0.3306, 0.183, 0.5439], ["Cu", "4a", 0.2227, 0.1552, 0.8252], ["Br", "4a", 0.0242, 0.3122, 0.4071], ["Br", "4a", 0.0903, 0.0284, 0.2045], ["Br", "4a", 0.1603, 0.4248, 0.8348], ["Br", "4a", 0.2126, 0.0601, 0.0035], ["Br", "4a", 0.2822, 0.3189, 0.7066], ["Br", "4a", 0.2932, 0.1129, 0.3195], ["Br", "4a", 0.3631, 0.5383, 0.5289], ["Br", "4a", 0.4554, 0.0085, 0.6304], ["Br", "4a", 0.4845, 0.2736, 0.37]], "relaxed_in": "r²SCAN+U+rVV10 (U = 3 eV on Cu)", "starting_structure": "a calculated one from the Alexandria database"}, "ground_state": {"method": "r²SCAN+U+rVV10", "program": "dft", "energy_above_hull_meV_per_atom": 58}, "notes_on_the_results": {"notes": ["By their coarse meshes of k-points, the list's energies can be several meV off.", "The lowest orders that were compared lie within 1 meV per magnetic atom of each other, so in this method the crystal would order only below about 10 K, if at all, unless other pairs of spins couple more strongly.", "The crystal's relaxation moved far from the starting structure.", "The magnetic order is undecided, since the lowest states are too close to rank with confidence. One of them has opposed spins and no net moment, and the values are for another.", "No state is clearly lower than this one, of those found from 15 collinear starts. The list's distances and energies, per Cu, are from rougher runs with fewer k-points, on the structure relaxed from parallel spins. With the full k-points, and relaxed only where that promised a gain, the best other state lies 0.1 meV per Cu lower. That is so slight that parallel spins are shown by convention. The list leaves out further states, from +0.3 up.", "The electrons with a U may settle in several states, and this is the lowest that a search found in this cell."]}}